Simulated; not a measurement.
{"formula": "Nb12In3Sb", "space_group": "Pmmm", "property": "Bader charges", "method": {"name": "r²SCAN, with Bader's analysis of the density", "program": "our DFT code", "known_error": "In our tests on over 100 crystals, our DFT code's and VASP's mean charges of an element differed by 0.01 e in the median, and by about 0.3 e at most, in perchlorates, where our DFT code's match a calculation with all the electrons."}, "notes": ["Sites are numbered by element in the order of the structure's list, and are given only where an element's atoms differ by 0.05 e or more.", "A Bader charge is not an oxidation state: in a salt it's usually smaller, and in an alloy it also counts how the atoms share the space.", "Our own script averages the atoms' charges, and gives any maximum of the density on a bond between two like atoms of a non-metal or metalloid to those atoms.", "Electrons between the atoms, as in an electride, count as an atom's unless the density has a maximum there.", "The values leave out spin–orbit coupling."], "caution": "The crystal's structure or ground state is in some doubt; see the notes after the results.", "values": {"mean_charges_e": {"Nb": 0.29, "In": -0.79, "Sb": -1.16}, "charges_of_unlike_sites_e": {"Nb1": 0.26, "Nb2": 0.33, "Nb3": 0.27, "Nb4": 0.32, "Nb5": 0.29}, "mean_basin_volumes_Å3": {"Nb": 17.7, "In": 20.7, "Sb": 23.3}}, "structure": {"cell": {"a": 5.296, "b": 5.304, "c": 10.618}, "sites": [["Nb", "2m", 0, 0.2509, 0], ["Nb", "2n", 0, 0.2524, 0.5], ["Nb", "2s", 0.5, 0, 0.1223], ["Nb", "2s", 0.5, 0, 0.3757], ["Nb", "4x", 0.252, 0.5, 0.2515], ["In", "1f", 0.5, 0.5, 0], ["In", "2q", 0, 0, 0.2505], ["Sb", "1h", 0.5, 0.5, 0.5]], "relaxed_in": "r²SCAN", "starting_structure": "a calculated one from the Alexandria database"}, "ground_state": {"method": "r²SCAN", "program": "our DFT code", "energy_above_hull_meV_per_atom": 31, "magnetic_order": "ferromagnetic", "kind_of_order_is_decided_in_this_method": false}, "notes_on_the_results": {"notes": ["The remaining notes are on the crystal's structure and ground state.", "The magnetic order is undecided, since the lowest states are too close to rank with confidence. DFT often gives a metal weak moments that the real one lacks, so this one's may not be real."]}, "run_times": {"this_property": ["Our DFT code, r²SCAN single point with Bader charges (16 atoms, 294 k-points, spin-polarised): 53 s on 16 vCPUs (AMD EPYC)."]}}